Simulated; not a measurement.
{"formula": "C8H16N4S2", "space_group": "P-1", "property": "band gap", "method": {"name": "HSE06, without phonons or spin–orbit coupling, but for the values that name the coupling", "program": "dft", "known_error": ""}, "notes": ["Coordinates of k are in the reciprocal axes of the conventional cell."], "structure": {"cell": {"a": 5.993, "b": 8.275, "c": 11.964, "alpha": 76.47, "beta": 87.56, "gamma": 70.6}, "sites": [["C", "2i", 0.0319, 0.4317, 0.4633], ["C", "2i", 0.256, 0.1025, 0.7644], ["C", "2i", 0.2948, 0.1851, 0.2029], ["C", "2i", 0.3206, 0.9498, 0.7018], ["C", "2i", 0.3793, 0.0506, 0.1267], ["C", "2i", 0.3533, 0.9588, 0.3753], ["C", "2i", 0.3953, 0.8265, 0.2976], ["C", "2i", 0.4598, 0.5761, 0.0305], ["H", "2i", 0.1058, 0.2168, 0.2184], ["H", "2i", 0.1544, 0.2283, 0.7078], ["H", "2i", 0.1508, 0.0778, 0.8393], ["H", "2i", 0.168, 1.0075, 0.397], ["H", "2i", 0.2307, 0.032, 0.0877], ["H", "2i", 0.2043, 0.4869, 0.9175], ["H", "2i", 0.2278, 0.9915, 0.6178], ["H", "2i", 0.2294, 0.8223, 0.2662], ["H", "2i", 0.3164, 0.2889, 0.3832], ["H", "2i", 0.2748, 0.8376, 0.7522], ["H", "2i", 0.3258, 0.3086, 0.1635], ["H", "2i", 0.3563, 0.4507, 0.4514], ["H", "2i", 0.4069, 0.298, 0.8726], ["H", "2i", 0.4878, 0.093, 0.0582], ["H", "2i", 0.4596, 0.8984, 0.4554], ["H", "2i", 0.5017, 0.307, 0.6564], ["N", "2i", 0.2489, 0.3908, 0.427], ["N", "2i", 0.3719, 0.4035, 0.9132], ["N", "2i", 0.4226, 0.1112, 0.3158], ["N", "2i", 0.4735, 0.1214, 0.8037], ["S", "2i", 0.1659, 0.6564, 0.5669], ["S", "2i", 0.1757, 0.7051, 0.0223]], "relaxed_in": "r²SCAN+rVV10", "starting_structure": "a measured one from the Crystallography Open Database"}, "values": {"band_gap_eV": 2.57, "gap_type": "direct", "valence_top_at": "zone-boundary point k = (0, 0.5, 0)", "conduction_bottom_at": "zone-boundary point k = (0, 0.5, 0)", "least_direct_gap_eV": 2.57, "band_gap_with_spin_orbit_eV": 2.57}, "ground_state": {"method": "r²SCAN+rVV10", "program": "dft", "energy_above_hull_meV_per_atom": 175, "band_gap_eV": 1.6, "magnetic_order": "none"}, "notes_on_the_results": {"notes": ["Spin–orbit coupling doesn't change the gap in r²SCAN on this structure, and so is taken not to change HSE06's."]}, "run_times": {"this_property": ["HSE06 single point with band energies (60 atoms, 24 k-points, bands at 6 k-points): 37 s on 32 vCPUs (Intel Xeon).", "r²SCAN single point, 2 runs (60 atoms): 8 s (24 k-points) and 22 s (80 k-points) on 16 vCPUs (Intel Xeon).", "r²SCAN single point with band energies, 3 runs (60 atoms, 24 k-points): from 11 s (bands at 15 k-points) to 63 s (bands at 109 k-points) on 16 vCPUs (Intel Xeon), summing to 1.7 min.", "r²SCAN+SOC single point with band energies (60 atoms, 24 k-points, with a search for the band edges over many further k-points): 42 s on 16 vCPUs (Intel Xeon).", "Together these used 66 vCPU-minutes.", "Of these, the runs added for a study of the band edges with spin–orbit coupling (methods run: r²SCAN, r²SCAN+SOC) used 47 vCPU-minutes.", "A calculation may also rest on runs that weren't added for it."]}}